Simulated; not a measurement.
{"formula": "Y6Ag5Au", "space_group": "Cmmm", "property": "surface energy and work function", "of": {"face": "(0 0 1)", "terminations": ["3 Ag, with 3 Y at 1.82 Å beneath it as cut", "3 Y, with Ag2Au at 1.80 Å beneath it as cut"]}, "method": {"name": "r²SCAN on a slab", "program": "dft", "known_error": "In our r²SCAN tests, work functions were 0.2 eV too low on average and up to 0.7 (37 faces of 16 crystals), and five elements' mean surface energies within 21% of measurement; compounds' are untested."}, "notes": ["The surface stress is rough: in our test on one face of a metal, it went from 0.8 to 1.9 N/m with the mesh and the thickness.", "The cut breaks 30.6 Y–Ag (3.11 to 3.16 Å), 7.7 Y–Y (3.63 to 3.68 Å), 5.1 Ag–Ag (3.62 Å) and 2.6 Ag–Au (3.62 Å) bonds per nm², for the two new faces together.", "The slab's two sides differ, so its energy and stress are their means, and any pair of numbers is in the order of the terminations.", "The slab is bare and stoichiometric. A learned potential (PET-OMat) chose its cut and starting positions, from which r²SCAN relaxed it, with its middle held. A reconstruction may have been missed, and no other thickness was tried.", "The values leave out spin–orbit coupling."], "structure": {"cell": {"a": 5.11, "b": 15.344, "c": 7.238}, "sites": [["Y", "4k", 0, 0, 0.2539], ["Y", "8n", 0, 0.3352, 0.2507], ["Ag", "2b", 0.5, 0, 0], ["Ag", "4i", 0, 0.1662, 0], ["Ag", "4j", 0, 0.1715, 0.5], ["Au", "2c", 0.5, 0, 0.5]], "relaxed_in": "r²SCAN", "starting_structure": "a calculated one from the Alexandria database", "slab": {"atoms": 24, "thickness_A": 14.5, "surface_cell": {"a": 5.11, "b": 8.09, "gamma": 108.4}}}, "values": {"mean_surface_energy_J_per_m2": 1.27, "work_function_eV": [3.98, 3.27], "mean_tensile_surface_stress_averaged_over_directions_N_per_m": 0.8, "outer_atoms_move_out_from_slab_middle_A": [{"Ag": -0.08}, {"Y": -0.1}]}, "ground_state": {"method": "r²SCAN", "program": "dft", "energy_above_hull_meV_per_atom": 1, "magnetic_order": "none"}, "notes_on_the_results": {"notes": ["Another cut of this face gives 1.25 J/m².", "Another cut of this face gives 1.33 J/m², as the mean of its two sides."]}, "run_times": {"this_property": ["The learned potential PET-OMat, first guess at the structure, which DFT may not use (12 atoms): 10 s on 4 vCPUs (AMD EPYC).", "The learned potential PET-OMat, screening and relaxations of candidate slabs, 3 runs (at most 112 atoms): from 23 s (1 face) to 3.5 min (14 faces) on 16 vCPUs, summing to 4.8 min.", "r²SCAN relaxation in a fixed cell, 5 runs (cell with vacuum): from 21 s (24 atoms, 40 k-points, 4 steps) to 1.9 min (48 atoms, 24 k-points, 5 steps) on 16 vCPUs (AMD EPYC), summing to 4.2 min.", "r²SCAN single point, 9 runs: from 15 s (12 atoms, 1,089 k-points) to 85 s (48 atoms, 44 k-points, cell with vacuum) on 16 vCPUs (AMD EPYC), summing to 6.9 min.", "Together these used 4.3 vCPU-hours.", "These runs were for 5 cuts of its faces together."]}}